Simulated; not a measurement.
{"formula": "MgPuN2", "space_group": "C2/m", "property": "refractive index and optical absorption", "method": {"name": "r²SCAN by independent particles, moved to HSE06's gap, without excitons, local fields, phonons or spin–orbit coupling", "program": "dft", "known_error": "We have no test on magnets, and in our tests on 54 other crystals with direct gaps over 1.2 eV, it missed the refractive index measured below the gap by 3% on average."}, "notes": ["Spin–orbit coupling, which is left out, splits a partly filled f shell, and may change the gap and this spectrum markedly.", "The onsets share the error of HSE06's gap. We have no test on such magnets, and in our tests on four magnetic dioxides of actinides HSE06 missed the measured gap by 0.3 eV on average.", "The remaining notes are on the crystal's structure and ground state.", "A partly filled 5f shell has several states in r²SCAN, and a calculation can end in one that is up to 0.1 eV per atom above the lowest, with another gap and another ranking of the magnetic orders. An order of the 5f electrons can distort a crystal far more here than it really does: in our tests it strained a cubic one by 3.5%.", "r²SCAN puts the filled 5f levels of plutonium too high and the empty ones too low, so the real gap may be much wider than r²SCAN's.", "r²SCAN can choose the wrong magnetic order, or give one to a crystal that really has none."], "caution": "Some of these results are doubtful; see the notes after them.", "structure": {"cell": {"a": 11.429, "b": 4.422, "c": 4.694, "beta": 113.75}, "sites": [["Mg", "4i", 0.1577, 0, 0.4088], ["Pu", "4i", 0.3804, 0, 0.129], ["N", "4i", 0.1575, 0, 0.9115], ["N", "4i", 0.375, 0, 0.6258]], "relaxed_in": "r²SCAN", "starting_structure": "a calculated one from the Alexandria database"}, "values": {"refractive_index_at_long_wavelengths": 2.89, "electronic_permittivity": 8.37, "refractive_index_at_589_nm": 3.34, "refractive_index_at_589_nm_by_polarisation": {"at 34° from a": 3.03, "at 11° from c": 3.12, "along b": 3.89}, "birefringence_at_long_wavelengths": 0.322, "birefringence_at_589_nm": 0.864, "abbe_number": null, "onset_of_direct_absorption_at_1_per_μm_eV": 1.96, "onset_above_band_gap_eV": 0.05, "onset_of_direct_absorption_at_10_per_μm_eV": 2.25, "direct_absorption_at_589_nm_per_μm": 7.9, "efficiency_of_an_ideal_solar_cell_0.5_μm_thick_by_direct_absorption_percent": 22.9}, "ground_state": {"method": "r²SCAN", "program": "dft", "energy_above_hull_meV_per_atom": 0, "magnetic_order": "antiferromagnetic"}, "notes_on_the_results": {"notes": ["Every transition is moved up by 1.36 eV, which makes the least direct gap 1.96 eV, as in HSE06. The band gap in HSE06 is 1.90 eV, and without phonons nothing is absorbed between the two.", "The transition across r²SCAN's least direct gap is weak: its Kane energy 2|p|²/m is 0.06 eV, as a mean over polarisations. No transition at that point up to 3.0 eV higher has a mean Kane energy of 1 eV.", "Some polarisation reaches 1 per μm at 1.96 eV, and at 2.07 eV all of them do, a spread of 0.12 eV. The first polarisation lies nearly perpendicular to the bc plane and the last at 15° from c, 80° apart.", "Up to 9 eV, the mean ε₂, smoothed by 0.1 eV, has peaks of 7.4 at 2.7 eV, 6.4 at 4.6 eV and 8.3 at 6.2 eV.", "Light of 589 nm lies above the direct gap, so the index there is the real part of a complex one, which we haven't tested and which can change fast with the wavelength. The mean index rises by 0.3620 from 656 to 486 nm, for an Abbe number of 6.4, which doesn't count, since the crystal absorbs at or near those wavelengths.", "Sunlight (AM1.5G) offers 16.9 mA/cm² above the band gap of 1.90 eV, of which a film 500 nm thick on a mirror, with no reflection at its front, absorbs 15.6 by direct transitions. With only the radiative loss of a perfect absorber with that gap, a film's efficiency would be 22.9%. That is as uncertain as the absorption near the edge.", "The shift exceeds the gap that it corrects, so the strength of the absorption near the edge is uncertain. Where that absorption is strong, the index is uncertain too, even at long wavelengths. In a magnet one shift for all transitions is crude, and those within an ion's own shell, which colour many such crystals, are missing. With Pu, spin–orbit coupling could lower the edge by anything from almost nothing to about 1.2 eV, and no value from this spectrum is corrected for that. If p, d or f levels of Pu form a band edge, spin–orbit coupling mixes them, which can brighten a weak or forbidden transition, though not one that parity forbids, and can shrink the spread between polarisations. r²SCAN misplaces the f levels of Pu, so the transitions from or to them are unreliable.", "The remaining notes are on the crystal's structure and ground state.", "The crystal's structure is within 0.1 Å of space group Imma.", "The crystal's relaxation began in space group I4_1/amd with 8 atoms in the primitive cell, and didn't keep that symmetry.", "The ground state's moments on plutonium are the spins alone, without the orbital moments that spin–orbit coupling brings. The real moments on plutonium, and their order, may be quite different, or they may vanish.", "The pattern of the opposed spins is in doubt, since the order that was lowest in rougher runs seems to lack a change of structure by which the ground state gained.", "Against the structure on which the magnetic orders were first compared, the lowest one's relaxation strains the crystal by up to 3.1% and shifts atoms by up to 0.34 Å."]}, "run_times": {"this_property": ["HSE06 single point with band energies, 2 runs (16 atoms, 30 k-points, bands at 5 k-points, spin-polarised): 8.7 to 14 min each on 16 vCPUs (Intel Xeon).", "PBEsol+U single point, 2 runs (16 atoms, 15 k-points, spin-polarised): 30 to 32 s each on 4 vCPUs (Intel Xeon).", "PBEsol+U search for the lowest filling of the orbitals (16 atoms, 15 k-points, spin-polarised, light settings): 4.1 min on 4 vCPUs (Intel Xeon).", "r²SCAN single point with independent-particle optics, 2 runs (16 atoms, 240 k-points, spin-polarised): 2.1 min (1 k-point for the optics, 69 empty bands) and 15 min (96 empty bands, k·p interpolation between the k-points) on 16 vCPUs (Intel Xeon).", "Together these used 11 vCPU-hours."]}}